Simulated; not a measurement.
{"material": "amorphous Hf₉₃Ti₇ oxide", "family": "amorphous high-κ oxides", "design": {"base": "Hf", "second": "Ti", "second_percent": 7, "third": null, "third_percent": 0, "fourth": null, "fourth_percent": 0, "nitrogen": 0}, "nominal_atomic_percent": {"Hf": 31.0, "O": 66.67, "Ti": 2.33}, "method": "One cell of this glass, which learned potentials quenched from the melt and DFT then relaxed. One cell's values scatter about the glass's. Springs kept the hot anions from pairing. So fast a quench leaves more disorder than a real glass has, and the composition may really crystallise or unmix. VASP then calculated the cells in r²SCAN+rVV10 at one k-point, without spin. A cell counts as relaxed if no force is over 0.15 eV/Å. A learned potential proposes how the ions follow a strain or a field, and directions in which it slides are pinned. That can leave one cell's modulus a fifth too high. The moduli are Voigt's averages, an upper bound. Neighbours are counted within 1.32 times the cation's usual distance to its three nearest anions, and their means are over the cations. The mean bond length averages each kind of bond's median. The formation energy is from the elements' crystals and molecules, whose runs had their own cutoff and k-meshes, with no correction. The electrons' responses are plain r²SCAN's. The spectrum is of independent electrons on a finer mesh, with the empty bands raised by HSE06's shift. Tauc's line is fitted where α is 30,000 to 200,000 per cm, and no gap is given where it ends well below the cells' lowest transitions. The index is at 633 nm, from ε∞ in a finite field, with that spectrum's dispersion.", "check_against_measurements": {"summary": "Against measurements on dense films and bulk glasses of oxides and oxynitrides, this method's mean error, and its root-mean-square error in a change, were: density 1% low and 5% (45 cases); Young's modulus 18% low and 21% (29 cases); index 1% high and 3% (34 cases); dielectric constant κ 3% low and 37% (76 cases); Tauc gap 13% low and 23% (31 cases, and 1 with no value). Over amorphous materials of all sorts, they were 1% high and 2% for 50 bond lengths, and 1% high and 13% for 53 coordination numbers. No formation energy or thermal conductivity was compared.", "properties": {"density": {"bar": "met", "least_change_taken_as_resolved": "12%"}, "Young's modulus": {"bar": "missed, with an error in a change of 21% (23% among films), against a bar of 11% and 64% for predicting no change", "least_change_taken_as_resolved": "26%"}, "refractive index": {"bar": "missed, with an error in a change of 4.1% among films, against a bar of 3.5% and 19% for predicting no change", "least_change_taken_as_resolved": "7%"}, "dielectric constant κ": {"bar": "missed, with an error in a change of 37% (45% among films), against a bar of 15% and 90% for predicting no change", "least_change_taken_as_resolved": "57%"}, "Tauc gap": {"bar": "missed, with an error in a change of 23%, against a bar of 9% and 39% for predicting no change", "least_change_taken_as_resolved": "26%"}, "mean bond length": {"bar": "missed, with an error in a change of 2.7% among films, against a bar of 2% and 22% for predicting no change", "least_change_taken_as_resolved": "4%"}, "mean coordination number": {"bar": "missed, with an error in a change of 13% (15% among films), against a bar of 10% and 69% for predicting no change", "least_change_taken_as_resolved": "17%"}}}, "atoms_in_the_cell": {"Hf": 31, "O": 66, "Ti": 2}, "density_g_per_cm3": 9.311, "youngs_modulus_gpa": 134.473, "mean_coordination": 6.333, "mean_bond_length_angstrom": 2.094, "formation_energy_ev_per_atom": -3.706, "static_dielectric_constant": 21.163, "refractive_index": 2.129, "tauc_gap_ev": 4.339, "bulk_modulus_gpa": 142.048, "shear_modulus_gpa": 50.093, "electronic_dielectric_constant": 4.397, "hse06_gap_between_levels_at_gamma_ev": 4.581, "failures": [], "structure_from_the_learned_potential": {"cubic_cell_side_angstrom": 10.624, "positions_angstrom": {"Hf": [[9.146, 9.356, 9.927], [6.214, 4.259, 2.493], [0.302, 9.121, 7.054], [3.55, 5.517, 9.815], [8.33, 0.497, 7.334], [7.584, 6.666, 8.563], [1.531, 3.529, 6.374], [2.932, 2.582, 3.671], [6.02, 0.009, 10.365], [4.174, 2.557, 10.255], [1.824, 9.277, 3.922], [2.789, 0.631, 6.894], [4.553, 10.378, 2.575], [8.095, 5.992, 5.331], [2.727, 10.282, 9.927], [0.706, 0.714, 1.615], [1.421, 4.303, 1.123], [10.556, 2.158, 9.014], [2.53, 6.663, 6.445], [6.538, 7.487, 1.312], [8.197, 1.499, 2.016], [3.514, 6.327, 3.198], [6.532, 1.343, 4.767], [5.604, 8.973, 5.87], [6.667, 3.403, 8.314], [10.602, 5.947, 8.462], [5.084, 4.578, 5.775], [10.138, 1.023, 4.667], [1.576, 7.63, 0.802], [8.832, 4.719, 0.512], [0.179, 5.781, 3.792]], "O": [[6.086, 7.962, 7.701], [6.523, 5.339, 7.075], [1.953, 4.728, 3.191], [1.926, 9.684, 1.205], [9.289, 4.744, 4.429], [9.273, 6.218, 9.849], [1.027, 5.473, 5.696], [3.381, 1.324, 8.707], [7.547, 5.682, 1.716], [4.15, 6.7, 5.199], [5.983, 2.818, 6.335], [4.819, 3.644, 1.193], [2.958, 5.92, 1.178], [3.176, 2.282, 5.739], [7.507, 8.095, 10.223], [10.057, 1.863, 2.779], [3.686, 6.733, 8.141], [8.593, 1.774, 5.779], [6.483, 0.557, 1.61], [6.539, 5.131, 4.445], [10.414, 5.389, 1.772], [4.293, 4.247, 3.862], [7.255, 7.936, 5.1], [10.508, 8.332, 0.233], [10.025, 0.072, 8.437], [6.545, 0.009, 6.487], [3.203, 4.683, 6.686], [1.176, 10.601, 5.6], [9.404, 0.38, 0.691], [1.907, 2.463, 1.844], [0.031, 9.997, 3.263], [1.493, 7.359, 2.902], [1.861, 9.848, 8.132], [9.276, 8.269, 8.182], [3.789, 9.661, 6.127], [4.069, 0.721, 0.605], [1.094, 1.832, 7.404], [2.597, 0.473, 3.268], [8.945, 5.972, 7.177], [1.124, 7.363, 7.78], [5.811, 10.027, 4.134], [0.354, 4.045, 8.038], [5.273, 6.311, 2.389], [4.669, 9.813, 9.075], [3.033, 8.173, 10.116], [10.41, 3.424, 0.05], [9.352, 9.896, 5.895], [5.993, 1.904, 9.546], [5.363, 6.658, 10.143], [1.165, 1.019, 10.262], [4.808, 4.101, 8.968], [7.676, 3.187, 1.083], [0.926, 2.632, 4.693], [8.547, 2.33, 8.397], [7.184, 2.702, 3.465], [7.435, 4.798, 9.485], [1.379, 5.956, 10.023], [7.533, 10.44, 9.13], [5.303, 9.059, 1.059], [2.554, 3.757, 10.114], [1.446, 8.121, 5.502], [8.212, 0.264, 3.789], [7.874, 8.481, 2.438], [3.665, 8.581, 3.232], [4.781, 1.632, 3.612], [9.556, 7.339, 4.356]], "Ti": [[8.502, 8.899, 4.024], [4.723, 7.986, 9.034]]}}, "structure_relaxed_by_dft": {"cubic_cell_side_angstrom": 10.603, "positions_angstrom": {"Hf": [[9.124, 9.344, 9.907], [6.21, 4.256, 2.5], [0.307, 9.102, 7.045], [3.561, 5.516, 9.801], [8.295, 0.456, 7.3], [7.553, 6.647, 8.541], [1.524, 3.541, 6.371], [2.912, 2.585, 3.652], [6.014, 0.012, 10.35], [4.149, 2.55, 10.244], [1.821, 9.264, 3.926], [2.783, 0.647, 6.874], [4.525, 10.358, 2.556], [8.086, 5.99, 5.313], [2.717, 10.246, 9.905], [0.707, 0.708, 1.605], [1.413, 4.292, 1.103], [10.517, 2.147, 8.988], [2.54, 6.67, 6.445], [6.53, 7.473, 1.309], [8.173, 1.502, 2.023], [3.515, 6.3, 3.201], [6.498, 1.314, 4.762], [5.554, 8.885, 5.798], [6.66, 3.377, 8.309], [10.568, 5.951, 8.47], [5.073, 4.551, 5.786], [10.123, 1.027, 4.666], [1.584, 7.606, 0.815], [8.809, 4.721, 0.515], [0.182, 5.761, 3.772]], "O": [[6.074, 7.951, 7.664], [6.504, 5.32, 7.074], [1.947, 4.686, 3.159], [1.937, 9.655, 1.221], [9.27, 4.726, 4.412], [9.229, 6.236, 9.846], [1.067, 5.47, 5.646], [3.375, 1.317, 8.696], [7.545, 5.689, 1.732], [4.185, 6.728, 5.219], [5.973, 2.788, 6.332], [4.787, 3.644, 1.214], [2.958, 5.909, 1.183], [3.177, 2.312, 5.732], [7.463, 8.105, 10.188], [10.047, 1.852, 2.773], [3.696, 6.739, 8.132], [8.591, 1.762, 5.775], [6.464, 0.554, 1.62], [6.526, 5.114, 4.451], [10.403, 5.404, 1.752], [4.274, 4.268, 3.877], [7.253, 7.924, 5.053], [10.517, 8.335, 0.209], [10.007, 0.059, 8.409], [6.524, 10.558, 6.451], [3.194, 4.691, 6.718], [1.175, 10.588, 5.592], [9.379, 0.388, 0.681], [1.911, 2.443, 1.806], [0.007, 9.955, 3.274], [1.505, 7.334, 2.915], [1.877, 9.821, 8.106], [9.257, 8.251, 8.163], [3.76, 9.65, 6.077], [4.057, 0.711, 0.605], [1.092, 1.829, 7.392], [2.566, 0.485, 3.258], [8.931, 5.971, 7.156], [1.125, 7.347, 7.77], [5.786, 9.997, 4.107], [0.331, 4.047, 8.02], [5.265, 6.301, 2.385], [4.661, 9.799, 9.065], [3.044, 8.141, 10.108], [10.372, 3.414, 0.045], [9.334, 9.856, 5.87], [5.981, 1.902, 9.556], [5.382, 6.63, 10.126], [1.156, 1.004, 10.233], [4.806, 4.093, 8.964], [7.641, 3.202, 1.106], [0.933, 2.628, 4.688], [8.516, 2.308, 8.371], [7.155, 2.687, 3.471], [7.432, 4.778, 9.47], [1.371, 5.944, 10.015], [7.523, 10.435, 9.111], [5.285, 9.036, 1.066], [2.541, 3.761, 10.073], [1.441, 8.108, 5.498], [8.191, 0.274, 3.783], [7.882, 8.491, 2.404], [3.659, 8.556, 3.236], [4.757, 1.631, 3.603], [9.55, 7.315, 4.329]], "Ti": [[8.521, 8.896, 3.996], [4.743, 7.978, 9.026]]}}, "run_times": ["melt and quench on the learned potential PET-MAD-S 1.6, 4 runs (99 atoms): 3,669 to 5,099 s each on 4 vCPUs (AMD EPYC, Intel Xeon).", "r²SCAN+rVV10 relaxation in VASP, 6 runs (99 to 102 atoms): 439 to 1,669 s each on 16 vCPUs (AMD EPYC, Intel Xeon).", "r²SCAN response to a field in VASP, 4 runs (99 to 102 atoms): 797 to 1,464 s each on 16 vCPUs (AMD EPYC, Intel Xeon).", "r²SCAN+rVV10 force constants in VASP, 4 runs (99 to 102 atoms): 666 to 1,767 s each on 16 vCPUs (AMD EPYC, Intel Xeon).", "r²SCAN+rVV10 elastic constants in VASP, 6 runs (99 to 102 atoms): 1,008 to 3,268 s each on 16 vCPUs (AMD EPYC, Intel Xeon).", "HSE06 levels in VASP, 4 runs (99 to 102 atoms): 192 to 284 s each on 16 vCPUs (AMD EPYC, Intel Xeon).", "r²SCAN optical spectrum in VASP, 4 runs (99 to 102 atoms): 892 to 1,186 s each on 16 vCPUs (AMD EPYC).", "melt and quench on the learned potential PET-MAD-S 1.6 (with VASP's single points, to correct its pressure), 2 runs (102 atoms): 5,356 to 7,250 s each on 4 vCPUs (AMD EPYC)."]}